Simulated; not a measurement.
{"formula": "Ba3Pd8In", "space_group": "R3m", "property": "electric field gradients and quadrupole couplings", "method": {"name": "r²SCAN", "program": "our DFT code", "known_error": "In our tests on 74 crystals, 83 quadrupole couplings of various elements lay typically 10% from the measured ones, and within 25% four times in five, though small ones can be far off."}, "notes": ["The gradients are for atoms at rest. Vzz is the tensor's principal value of largest size. A coupling is the size of eQVzz/h, for the isotope's tabulated quadrupole moment Q (Stone, IAEA, INDC(NDS)-0833, 2021). A site's number counts its element's sites in the structure's order.", "Spin–orbit coupling is left out, which can move the gradients at and beside In. In our tests it moved some heavy elements' by next to nothing, and Bi's in Bi₂Se₃ by over half."], "caution": "Some of these results are doubtful; see the notes after them.", "structure": {"cell": {"a": 5.593, "c": 27.424}, "sites": [["Ba", "3a", 0, 0, 0], ["Ba", "3a", 0, 0, 0.1264], ["Ba", "3a", 0, 0, 0.5055], ["Pd", "3a", 0, 0, 0.3139], ["Pd", "3a", 0, 0, 0.8147], ["Pd", "9b", 0.1661, 0.8339, 0.9004], ["Pd", "9b", 0.1688, 0.8312, 0.3951], ["In", "3a", 0, 0, 0.6292]], "relaxed_in": "r²SCAN", "starting_structure": "a calculated one from the Alexandria database"}, "values": {"sites": {"Ba1": {"Vzz_1e21_V_per_m2": 8.25, "asymmetry": 0.0, "isotope": "137Ba", "quadrupole_coupling_size_MHz": 47.1, "highest_NQR_line_MHz": 23.5}, "Ba2": {"Vzz_1e21_V_per_m2": 0.49, "asymmetry": 0.0, "isotope": "137Ba", "quadrupole_coupling_size_MHz": 2.81, "highest_NQR_line_MHz": 1.4}, "Ba3": {"Vzz_1e21_V_per_m2": -6.95, "asymmetry": 0.0, "isotope": "137Ba", "quadrupole_coupling_size_MHz": 39.7, "highest_NQR_line_MHz": 19.8}, "Pd1": {"Vzz_1e21_V_per_m2": -8.69, "asymmetry": 0.0, "isotope": "105Pd", "quadrupole_coupling_size_MHz": 139, "highest_NQR_line_MHz": 41.6}, "Pd2": {"Vzz_1e21_V_per_m2": -14.7, "asymmetry": 0.0, "isotope": "105Pd", "quadrupole_coupling_size_MHz": 234, "highest_NQR_line_MHz": 70.2}, "Pd3": {"Vzz_1e21_V_per_m2": -10.9, "asymmetry": 0.37, "isotope": "105Pd", "quadrupole_coupling_size_MHz": 175, "highest_NQR_line_MHz": 51.1}, "Pd4": {"Vzz_1e21_V_per_m2": -12.2, "asymmetry": 0.36, "isotope": "105Pd", "quadrupole_coupling_size_MHz": 194, "highest_NQR_line_MHz": 56.9}, "In": {"Vzz_1e21_V_per_m2": -1.4, "asymmetry": 0.0, "Vzz_axis": "along c (towards a neighbouring Ba)", "isotope": "115In", "quadrupole_coupling_size_MHz": 26.2, "highest_NQR_line_MHz": 4.36}}}, "ground_state": {"method": "r²SCAN", "program": "our DFT code", "energy_above_hull_meV_per_atom": 72, "magnetic_order": "none"}, "notes_on_the_results": {"notes": ["By Löwdin's projections, In's p orbital along the axis of Vzz holds 0.54 electrons, and the two across it 0.52 each on average. These counts move charge from anions to cations, so they compare only between sites with like neighbours, and to about 0.03 electron. In our tests an imbalance of under 0.2 electron followed the gradient poorly.", "The gradient at Pd1, Pd2, Pd3 and Pd4 is what is left of large parts that cancel. In our repeats of gradients over 0.3 × 10²¹ V/m² that passed our other checks, our DFT code's and VASP's sizes differed by over a quarter at 3 of 36 sites of Pd and 12 of 55 of Pt.", "At Ba1, Ba2, Ba3, Pd1, Pd2, Pd3 and Pd4, a coarser mesh of k-points may change the gradient by up to a quarter, or by 0.04 × 10²¹ V/m² where it is small."]}, "run_times": {"this_property": ["Our DFT code, r²SCAN single point with electric field gradients (12 atoms, 864 k-points): 20 s on 16 vCPUs (AMD EPYC).", "Our DFT code, r²SCAN single point with electric field gradients (12 atoms, 392 k-points): 75 s on 4 vCPUs (Intel Xeon).", "Our DFT code, r²SCAN single point (12 atoms, 392 k-points): 1.7 min on 4 vCPUs (Intel Xeon).", "Together these used 17 vCPU-minutes."]}}